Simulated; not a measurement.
{"formula": "VAl3", "space_group": "I4/mmm", "property": "electron–phonon coupling and superconductivity", "method": {"name": "An attempt at harmonic phonons and their coupling to the electrons by linear response in r²SCAN, without spin–orbit coupling, and then at the isotropic Eliashberg equations, with an assumed μ* of 0.13, the conventional value (arXiv:cond-mat/9604124), which we take at the phonons' root mean square energy", "program": "dft"}, "notes": ["The DFT code relaxed the crystal again in r²SCAN, where its volume is the same. Linear response gave its harmonic phonons and their coupling to the electrons, on a mesh that stands for a supercell 13 Å wide. The electrons' smearing of 0.4 eV, with which the phonons were calculated, can hide a weak charge-density wave. For the sums over the Fermi surface, the phonons and their coupling were interpolated onto a much denser mesh."], "caution": "Some of these results are doubtful; see the notes after them.", "values": {"electron_phonon_coupling_lambda": null, "superconducting_temperature_K": null}, "structure": {"cell": {"a": 3.744, "c": 8.24}, "sites": [["V", "2a", 0, 0, 0], ["Al", "2b", 0, 0, 0.5], ["Al", "4d", 0, 0.5, 0.25]], "relaxed_in": "r²SCAN", "starting_structure": "a calculated one from the Materials Project"}, "ground_state": {"method": "r²SCAN", "program": "dft", "energy_above_hull_meV_per_atom": 0, "magnetic_order": "none"}, "notes_on_the_results": {"notes": ["No value is given. It is a semimetal or a poor metal, with a plasma energy of 1.1 eV in r²SCAN, whose few carriers depend too much on the functional and the mesh.", "The run's numbers follow all the same. They may be far off.", "Coupling: λ = 0.09, with 0.28 states per eV per atom at r²SCAN's Fermi level. The density of states is averaged over much less than 0.1 eV, and a mean over that range differs from it. The phonons that couple have a logarithmic mean of 36.0 meV and a root mean square of 39.1 meV, so λ⟨ω²⟩ = 139 meV². That product goes inversely as the mass of the atoms that move, so it weighs light atoms most, and compares the strength of scattering only between crystals of like masses. The highest phonon is 54.6 meV.", "Phonons under 38.2 meV give half of λ. By wavevector, the 3% of the zone that couples most strongly gives half. The three lowest of the 12 branches give 8%. By the atoms that move, V gives 0.02 and Al gives 0.07.", "Transition: the isotropic Eliashberg equations give none down to 0.1 K with an assumed repulsion of μ* = 0.13, or even 0.10.", "The coupling makes the electrons 1 + λ = 1.09 times as heavy, and with that their heat capacity over the temperature is γ = 2.86 mJ/(mol K²) per formula unit. The bands alone give a plasma energy of E = 1.1 eV and a Fermi speed of v = 0.16 × 10⁶ m/s, in the mean over directions. With no isotropic transition, no gap, penetration depth or coherence length is given.", "With an eighth of the points on the mesh for the Fermi surface, λ comes out 2% higher. The density of states on the mesh for the Fermi surface is 17% above the converged one, so λ is probably about as much too high. The figure that is given for the states at the Fermi level is the converged one, and not the mesh's. The phonons' own mesh wasn't refined. At q = (0.5, 0, 0.5) in the reciprocal axes of the cell that is given, where a distortion would double the primitive cell, the phonons are merely interpolated, so an instability there could be missed.", "The remaining notes are on the crystal's structure and ground state.", "The ground state's bands, in r²SCAN, touch or overlap only slightly, and that functional can close a real gap."], "on_the_method": {"known_error": "In our tests on 39 superconductors it gave 0.3 to 5.5 times the measured transition temperature, and typically 1.3 times, on 20 its λ was typically 1.5 times the value inferred from experiment, and a few metals that hardly superconduct, or don't, got transitions of up to 12 K. Those runs had passed the checks that this one failed."}}, "run_times": {"this_property": ["r²SCAN single point (4 atoms, 147 k-points): 5 s on 4 vCPUs (Intel Xeon).", "r²SCAN relaxation (4 atoms, 600 k-points, 3 steps): 8 s on 4 vCPUs (Intel Xeon).", "r²SCAN relaxation (4 atoms, 3,888 k-points, 3 steps): 6 s on 16 vCPUs (AMD EPYC).", "r²SCAN DFPT electron–phonon coupling with its ground state, Boltzmann resistivity and Eliashberg equations (4 atoms, 864 k-points, 32-point q-mesh, 16,384-point fine k- and q-mesh): 31 min on 16 vCPUs (AMD EPYC).", "Together these used 8.3 vCPU-hours."]}}